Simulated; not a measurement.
{"formula": "Rb3Na2IrO6", "space_group": "C2/m", "property": "magnetic ground state among collinear orders", "method": {"name": "r²SCAN", "program": "The DFT code, and the DFT code for spin–orbit coupling, in r²SCAN's locally collinear form", "known_error": "On oxides and halides that come out as metals without a U in our tests, it told rightly whether a magnet has a net moment or is an antiferromagnet in 25 of 44, and gave moments to 32 of 38 that have no magnetic order. Its competing phases and elements may have used any of our builds. Put on one zero, their energies agreed within 0.13 meV per atom in nine of ten, but about one magnetic run in fifty ended in another state."}, "notes": ["The moments are spins alone, and a site's is that within a sphere whose radius is about 0.4 of its atom's shortest bond. That holds only a third to three quarters of a 4d or 5d ion's spin.", "A label such as O1 counts that element's sites, in the structure's order.", "The values with spin–orbit coupling rest on a further run, with no atom moved and the spins started along c. All the others leave it out.", "The polarisation is averaged over about 0.1 eV.", "Without a U, r²SCAN can turn an insulating oxide or halide with moments into a metal.", "The magnetic orders were compared without spin–orbit coupling, which is strong on Ir, and can change which is lowest.", "r²SCAN can give a metal moments that are too large, or that the real one lacks, and can choose the wrong order."], "caution": "Some of these results are doubtful; see the notes after them.", "values": {"magnetic_order": "ferromagnetic", "kind_of_order_is_decided_in_this_method": true, "net_moment_μB_per_formula_unit": 2.0, "magnetisation_T": 0.12, "site_moments_μB": {"Ir": 0.79, "O1": 0.15, "O2": 0.1}, "spin_polarisation_at_fermi_level_percent": 100, "whole_band_gap_of_the_insulating_spin_eV": 1.1, "with_spin_orbit": {"sizes_of_spin_moments_μB": {"Ir": 0.69, "O": {"from": 0.11, "to": 0.13}}, "net_spin_moment_μB_per_formula_unit": 1.8}, "without_it_on_the_same_k_points": {"sizes_of_spin_moments_μB": {"Ir": 0.8, "O": {"from": 0.1, "to": 0.15}}, "net_spin_moment_μB_per_formula_unit": 2.0}, "list_of_orders": [{"order": "parallel spins", "energy_meV_per_magnetic_atom": 0}, {"order": "spins opposed in none of the Ir–Ir pairs at 5.94 Å, half at 6.42 Å and half at 7.32 Å", "energy_meV_per_magnetic_atom": 8.4}, {"order": "spins opposed in 2/3 of the Ir–Ir pairs at 5.94 Å, all at 6.42 Å and none at 7.32 Å", "energy_meV_per_magnetic_atom": 9.5}, {"order": "spins opposed in 2/3 of the Ir–Ir pairs at 5.94 Å, none at 6.42 Å and all at 7.32 Å", "energy_meV_per_magnetic_atom": 16.1}]}, "structure": {"cell": {"a": 5.943, "b": 10.286, "c": 6.422, "beta": 107.55}, "sites": [["Rb", "2a", 0, 0, 0], ["Rb", "4g", 0, 0.3234, 0], ["Na", "4h", 0, 0.1649, 0.5], ["Ir", "2d", 0, 0.5, 0.5], ["O", "4i", 0.2959, 0, 0.6847], ["O", "8j", 0.1941, 0.3671, 0.6744]], "relaxed_in": "r²SCAN", "starting_structure": "a calculated one from the Alexandria database"}, "ground_state": {"method": "r²SCAN", "program": "The DFT code, and the DFT code for spin–orbit coupling, in r²SCAN's locally collinear form", "energy_above_hull_meV_per_atom": 38}, "notes_on_the_results": {"notes": ["By their coarse meshes of k-points, the list's energies can be several meV off.", "This is the lowest state found from eight collinear starts. The list's distances and energies, per Ir, are from rougher runs with fewer k-points, on the structure relaxed from parallel spins. With the two compared states relaxed and with the full k-points, the best other state (spins opposed in 2/3 of the pairs at 5.94 Å, all at 6.42 Å and none at 7.32 Å) lies 5.2 meV per Ir higher. The list leaves out further states, from +16.8 up.", "It is a half-metal, with its gap in the minority spin.", "Spin–orbit coupling takes the ground state's density of states at the Fermi level from 0.52 to 0.28 per eV per atom. So large a change may come from a sharp peak, and is then unreliable. The states vary steeply with energy near the Fermi level, so their average can be far from the density at that level itself.", "The spins' common axis was held where it started, and another may be lower in energy.", "With spin–orbit coupling, Ir's spin density can point many ways within each atom, and r²SCAN has no unique form for that. The run with it takes the locally collinear form, which follows the spin's direction at each point. The gap and Ir's spin can depend strongly on that choice, and on the code. The projected form, which is the DFT code's default and takes only the spin along one axis, tends to give narrower gaps, and the multicollinear form wider ones. None is known to be the most accurate.", "The integral of the spin density's size, whatever its direction, is 1.97 μB per formula unit with the coupling and 2.09 without it."]}}